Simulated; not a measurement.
{"formula": "Sr2ZnGe2OS6", "space_group": "P-42_1m", "property": "surface energy and band edges", "of": {"face": "(2 0 1)", "termination": "S, with S at 0.50 Å beneath it as cut"}, "method": {"name": "r²SCAN on a slab, with HSE06 for the band edges that are marked so", "program": "dft", "known_error": "In our tests on ten faces, ionisation energies were on average 0.4 eV off in HSE06 and 0.8 in r²SCAN, and up to 1.1 and 1.7 too low (MgO), and seven faces' affinities 0.3 and 0.4 eV off on average, and up to 0.9 and 1.2; the surface energy is untested."}, "notes": ["The band edges are the crystal's own, and leave out the face's states in the gap.", "The cut isn't flat, but goes round some atoms.", "The cut breaks 6.8 Sr–S (3.06 to 3.12 Å), 1.4 Ge–S (2.22 Å), 1.4 Sr–O (2.84 Å) and 1.4 Zn–S (2.32 Å) bonds per nm², for the two new faces together.", "The slab is bare and stoichiometric. A learned potential (PET-OMat) chose its cut and starting positions, from which r²SCAN relaxed it, with its middle held. A reconstruction may have been missed.", "The remaining notes are on the crystal's structure and ground state.", "The gap in r²SCAN is typically 20 to 30% too narrow, by our tests."], "values": {"surface_energy_J_per_m2": 0.54, "ionisation_energy_eV": 6.67, "electron_affinity_eV": 3.8, "ionisation_energy_hse06_eV": 7.12, "electron_affinity_hse06_eV": 3.53, "gap_at_face_eV": 1.97, "filled_surface_states_above_valence_top_eV": 0.9, "tensile_surface_stress_averaged_over_directions_N_per_m": 0.3, "outer_atoms_move_out_from_slab_middle_A": {"S": -0.11}}, "structure": {"cell": {"a": 9.443, "c": 6.205}, "sites": [["Sr", "4e", 0.1584, 0.6584, 0.4998], ["Zn", "2a", 0, 0, 0], ["Ge", "4e", 0.3735, 0.8735, 0.0768], ["O", "2c", 0, 0.5, 0.8047], ["S", "4e", 0.3658, 0.8658, 0.7306], ["S", "8f", 0.0625, 0.1759, 0.7568]], "relaxed_in": "r²SCAN", "starting_structure": "a measured one from the Crystallography Open Database", "slab": {"atoms": 120, "thickness_A": 18.8, "surface_cell": {"a": 9.44, "b": 15.59, "gamma": 90.0}}}, "ground_state": {"method": "r²SCAN", "program": "dft", "energy_above_hull_meV_per_atom": 0, "magnetic_order": "none"}, "run_times": {"this_property": ["The learned potential PET-OMat, first guess at the structure, which DFT may not use (24 atoms): 13 s on 4 vCPUs (Intel Xeon).", "The learned potential PET-OMat, screening and relaxations of candidate slabs, 3 runs (at most 128 atoms): from 83 s (1 face) to 5.6 min (12 faces) on 16 vCPUs (Intel Xeon), summing to 9.6 min.", "r²SCAN relaxation in a fixed cell, 7 runs (cell with vacuum): from 49 s (48 atoms, 6 k-points, 8 steps) to 4.1 min (120 atoms, 4 k-points, 9 steps) on 16 vCPUs (AMD EPYC), summing to 12 min.", "r²SCAN single point, 8 runs (cell with vacuum): from 26 s (72 atoms, 2 k-points) to 2.4 min (120 atoms, 6 k-points) on 16 vCPUs (AMD EPYC), summing to 8.4 min.", "r²SCAN single point, 5 runs: from 32 s (24 atoms, 36 k-points) to 54 s (48 atoms, 4 k-points, cell with vacuum) on 4 vCPUs (AMD EPYC), summing to 3.5 min.", "r²SCAN single point with band energies, 3 runs (cell with vacuum): from 2.5 min (72 atoms, 12 k-points, bands at 14 k-points) to 6.9 min (120 atoms, 6 k-points, bands at 12 k-points) on 16 vCPUs (AMD EPYC), summing to 12 min.", "r²SCAN single point with band energies (24 atoms, 16 k-points, bands at 1 k-point): 19 s on 4 vCPUs (AMD EPYC).", "HSE06 single point with band energies (24 atoms, 16 k-points, bands at 2 k-points): 44 s on 16 vCPUs (AMD EPYC).", "HSE06 single point (72 atoms, 2 k-points, cell with vacuum): 42 min on 32 vCPUs (AMD EPYC).", "HSE06 single point, 2 runs (48 atoms, cell with vacuum): 6.8 min (2 k-points) and 24 min (4 k-points) on 16 vCPUs (AMD EPYC).", "Together these used 42 vCPU-hours.", "These runs were for 4 cuts of its faces together."]}}